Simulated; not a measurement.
{"formula": "La6Au5Sn", "space_group": "Cmmm", "property": "Bader charges", "method": {"name": "r²SCAN, with Bader's analysis of the density", "program": "our DFT code", "known_error": "In our tests on over 100 crystals, our DFT code's and VASP's mean charges of an element differed by 0.01 e in the median, and by about 0.3 e at most, in perchlorates, where our DFT code's match a calculation with all the electrons."}, "notes": ["Sites are numbered by element in the order of the structure's list, and are given only where an element's atoms differ by 0.05 e or more.", "A Bader charge is not an oxidation state: in a salt it's usually smaller, and in an alloy it also counts how the atoms share the space.", "Our own script averages the atoms' charges, and gives any maximum of the density on a bond between two like atoms of a non-metal or metalloid to those atoms.", "Electrons between the atoms, as in an electride, count as an atom's unless the density has a maximum there.", "The values leave out spin–orbit coupling."], "values": {"mean_charges_e": {"La": 1.46, "Au": -1.49, "Sn": -1.31}, "charges_of_unlike_sites_e": {"Au1": -1.42, "Au2": -1.53, "Au3": -1.49}, "mean_basin_volumes_Å3": {"La": 23.2, "Au": 31.4, "Sn": 33.9}}, "structure": {"cell": {"a": 5.336, "b": 16.141, "c": 7.662}, "sites": [["La", "4k", 0, 0, 0.239], ["La", "8n", 0, 0.3287, 0.2495], ["Au", "2b", 0.5, 0, 0], ["Au", "4i", 0, 0.167, 0], ["Au", "4j", 0, 0.1591, 0.5], ["Sn", "2c", 0.5, 0, 0.5]], "relaxed_in": "r²SCAN", "starting_structure": "a calculated one from the Alexandria database"}, "ground_state": {"method": "r²SCAN", "program": "our DFT code", "energy_above_hull_meV_per_atom": 76, "magnetic_order": "none"}, "run_times": {"this_property": ["Our DFT code, r²SCAN single point with Bader charges (12 atoms, 270 k-points): 15 s on 16 vCPUs (AMD EPYC)."]}}